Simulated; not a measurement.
{"formula": "CsCrCl3", "space_group": "C2/c", "property": "infrared spectrum", "method": {"name": "r²SCAN+U+rVV10 (U = 1 eV on Cr), from the harmonic vibrations at Γ and the Born charges, with those charges from Berry phases, and with the electronic permittivity in HSE06", "program": "dft", "known_error": "In our tests of r²SCAN on 200 measured infrared and Raman lines of 41 crystals, half of the frequencies were within 1.6% and nine in ten within 7%, soft ones worst, but no intensity was compared with a measurement; none of those tests was on a magnet."}, "notes": ["In our tests HSE06's electronic permittivity was 5% below the measured one in MnO, and 7 to 25% below PBEsol+U's in four oxides.", "By symmetry, the optical modes are 5Ag + 7Bg, seen in Raman spectra alone; and 7Au + 8Bu, seen in infrared spectra alone.", "Only a few kinds of bond are examined in naming a mode's motion, so it may also stretch others.", "The magnetic order has less symmetry than the atoms, and the modes are averaged over its domains, so any splitting that it causes is left out.", "The lines are at their harmonic, transverse frequencies. Stability away from Γ wasn't calculated. Intensities are areas, averaged over directions and for a mole of the formula as it's written. A relative one has the largest as 100, and is null where symmetry forbids the line. Brackets give the direction of the field that is absorbed. Only the main shares of the kinetic energy are given.", "The remaining notes are on the crystal's structure and ground state.", "In our tests on five chlorides and bromides, the gap in r²SCAN with a U was up to 1.5 eV too narrow.", "r²SCAN+U+rVV10 can choose the wrong magnetic order, or give one to a crystal that really has none.", "With a U, an order of the d orbitals can distort a crystal far more than it really does."], "values": {"infrared_active_lines": 15, "strongest_line_cm-1": 302, "its_intensity_km_per_mol": 134, "total_intensity_km_per_mol": 535, "highest_polar_longitudinal_frequency_cm-1": 332, "lines": [{"frequency_cm-1": 41, "symmetry": "Bg", "relative_intensity": null, "raman_active": true, "kinetic_energy": "Cs 98%"}, {"frequency_cm-1": 48, "symmetry": "Bu (⊥ b)", "relative_intensity": 12, "raman_active": false, "kinetic_energy": "Cs 54%, Cl 28%, Cr 18%"}, {"frequency_cm-1": 54, "symmetry": "Ag", "relative_intensity": null, "raman_active": true, "kinetic_energy": "Cs 93%"}, {"frequency_cm-1": 55, "symmetry": "Bg", "relative_intensity": null, "raman_active": true, "kinetic_energy": "Cs 95%"}, {"frequency_cm-1": 73, "symmetry": "Au (∥ b)", "relative_intensity": 19, "raman_active": false, "kinetic_energy": "Cs 51%, Cl 30%, Cr 19%"}, {"frequency_cm-1": 74, "symmetry": "Bu (⊥ b)", "relative_intensity": 21, "raman_active": false, "kinetic_energy": "Cs 48%, Cl 36%, Cr 16%"}, {"frequency_cm-1": 78, "symmetry": "Bg", "relative_intensity": null, "raman_active": true, "kinetic_energy": "Cl 99%"}, {"frequency_cm-1": 93, "symmetry": "Bu (⊥ b)", "relative_intensity": 1, "raman_active": false, "kinetic_energy": "Cl 59%, Cr 35%"}, {"frequency_cm-1": 101, "symmetry": "Bg", "relative_intensity": null, "raman_active": true, "kinetic_energy": "Cl 99%"}, {"frequency_cm-1": 109, "symmetry": "Au (∥ b)", "relative_intensity": 0, "raman_active": false, "kinetic_energy": "Cr 73%, Cl 26%"}, {"frequency_cm-1": 122, "symmetry": "Ag", "relative_intensity": null, "raman_active": true, "kinetic_energy": "Cl 100%"}, {"frequency_cm-1": 131, "symmetry": "Bg", "relative_intensity": null, "raman_active": true, "kinetic_energy": "Cl 96%"}, {"frequency_cm-1": 133, "symmetry": "Bu (⊥ b)", "relative_intensity": 53, "raman_active": false, "kinetic_energy": "Cr 52%, Cl 47%", "motion": "stretches Cr–Cl"}, {"frequency_cm-1": 133, "symmetry": "Ag", "relative_intensity": null, "raman_active": true, "kinetic_energy": "Cl 93%"}, {"frequency_cm-1": 144, "symmetry": "Au (∥ b)", "relative_intensity": 3, "raman_active": false, "kinetic_energy": "Cl 90%"}, {"frequency_cm-1": 158, "symmetry": "Au (∥ b)", "relative_intensity": 11, "raman_active": false, "kinetic_energy": "Cl 53%, Cr 47%"}, {"frequency_cm-1": 159, "symmetry": "Bu (⊥ b)", "relative_intensity": 4, "raman_active": false, "kinetic_energy": "Cl 92%"}, {"frequency_cm-1": 162, "symmetry": "Bu (⊥ b)", "relative_intensity": 33, "raman_active": false, "kinetic_energy": "Cl 79%, Cr 21%"}, {"frequency_cm-1": 177, "symmetry": "Au (∥ b)", "relative_intensity": 3, "raman_active": false, "kinetic_energy": "Cl 75%, Cr 25%"}, {"frequency_cm-1": 196, "symmetry": "Bg", "relative_intensity": null, "raman_active": true, "kinetic_energy": "Cl 100%"}, {"frequency_cm-1": 197, "symmetry": "Ag", "relative_intensity": null, "raman_active": true, "kinetic_energy": "Cl 100%", "motion": "stretches Cr–Cl"}, {"frequency_cm-1": 235, "symmetry": "Bg", "relative_intensity": null, "raman_active": true, "kinetic_energy": "Cl 100%"}, {"frequency_cm-1": 255, "symmetry": "Bu (⊥ b)", "relative_intensity": 69, "raman_active": false, "kinetic_energy": "Cr 56%, Cl 44%", "motion": "stretches Cr–Cl"}, {"frequency_cm-1": 265, "symmetry": "Ag", "relative_intensity": null, "raman_active": true, "kinetic_energy": "Cl 100%", "motion": "stretches Cr–Cl"}, {"frequency_cm-1": 302, "symmetry": "Bu (⊥ b)", "relative_intensity": 100, "raman_active": false, "kinetic_energy": "Cr 59%, Cl 41%", "motion": "stretches Cr–Cl"}, {"frequency_cm-1": 307, "symmetry": "Au (∥ b)", "relative_intensity": 69, "raman_active": false, "kinetic_energy": "Cr 57%, Cl 43%", "motion": "stretches Cr–Cl"}, {"frequency_cm-1": 318, "symmetry": "Au (∥ b)", "relative_intensity": 0, "raman_active": false, "kinetic_energy": "Cr 54%, Cl 46%", "motion": "stretches Cr–Cl"}]}, "structure": {"cell": {"a": 7.249, "b": 12.278, "c": 6.157, "beta": 92.73}, "sites": [["Cs", "4e", 0, 0.3366, 0.25], ["Cr", "4a", 0, 0, 0], ["Cl", "4e", 0, 0.8464, 0.25], ["Cl", "8f", 0.2431, 0.0841, 0.218]], "relaxed_in": "r²SCAN+U+rVV10 (U = 1 eV on Cr)", "starting_structure": "a calculated one from the Materials Project"}, "ground_state": {"method": "r²SCAN+U+rVV10", "program": "dft", "energy_above_hull_meV_per_atom": 0, "magnetic_order": "antiferromagnetic"}, "notes_on_the_results": {"notes": ["The Born charges, as means over directions and each element's atoms, are 1.38 for Cs, 1.81 for Cr and −1.06 for Cl. A line's dipole needn't follow from the mean Born charges, since their principal values run from 1.37 to 2.36 for Cr and from −1.39 to −0.61 for Cl.", "The remaining notes are on the crystal's structure and ground state.", "The crystal's relaxation began in space group C2/m with 10 atoms in the primitive cell, and didn't keep that symmetry."]}, "run_times": {"this_property": ["r²SCAN+U+rVV10 finite-difference Γ-point phonons with their ground state (20 atoms, 32 k-points, spin-polarised): 7.4 min on 16 vCPUs (AMD EPYC).", "r²SCAN+U+rVV10 single point with Berry-phase polarisation, 31 runs (20 atoms, 60 k-points, spin-polarised): 19 to 62 s each on 16 vCPUs, summing to 21 min.", "HSE06 single point (20 atoms, 8 k-points, spin-polarised): 10 min on 16 vCPUs (AMD EPYC).", "HSE06 DFPT permittivity and Born charges with their ground state (20 atoms, 8 k-points, further k-points of its own for the field's response, spin-polarised): 9.6 min on 32 vCPUs (AMD EPYC).", "Together these used 15 vCPU-hours."]}}